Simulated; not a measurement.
{"formula": "YSc2Cu3", "space_group": "P4/mmm", "property": "electric field gradients and quadrupole couplings", "method": {"name": "r²SCAN", "program": "dft", "known_error": "In our tests on 74 crystals, 83 quadrupole couplings of various elements lay typically 10% from the measured ones, and within 25% four times in five, though small ones can be far off."}, "notes": ["The gradients are for atoms at rest. Vzz is the tensor's principal value of largest size. A coupling is the size of eQVzz/h, for the isotope's tabulated quadrupole moment Q (Stone, IAEA, INDC(NDS)-0833, 2021). A site's number counts its element's sites in the structure's order."], "caution": "Some of these results are doubtful; see the notes after them.", "values": {"sites": {"Y": {"Vzz_1e21_V_per_m2": -4.35, "asymmetry": 0.0}, "Sc": {"Vzz_1e21_V_per_m2": 1.09, "asymmetry": 0.0, "isotope": "45Sc", "quadrupole_coupling_size_MHz": 5.8, "highest_NQR_line_MHz": 1.24}, "Cu1": {"Vzz_1e21_V_per_m2": -0.95, "asymmetry": 0.0, "Vzz_axis": "along c (towards a neighbouring Cu)", "isotope": "63Cu", "quadrupole_coupling_size_MHz": 5.04, "highest_NQR_line_MHz": 2.52}, "Cu2": {"Vzz_1e21_V_per_m2": -0.35, "asymmetry": 0.0, "Vzz_axis": "along c (towards a neighbouring Cu)", "isotope": "63Cu", "quadrupole_coupling_size_MHz": 1.85, "highest_NQR_line_MHz": 0.925}}}, "structure": {"cell": {"a": 3.319, "c": 9.88}, "sites": [["Y", "1a", 0, 0, 0], ["Sc", "2g", 0, 0, 0.3403], ["Cu", "1d", 0.5, 0.5, 0.5], ["Cu", "2h", 0.5, 0.5, 0.1916]], "relaxed_in": "r²SCAN", "starting_structure": "a calculated one from the Alexandria database"}, "ground_state": {"method": "r²SCAN", "program": "dft", "energy_above_hull_meV_per_atom": 16, "magnetic_order": "none"}, "notes_on_the_results": {"notes": ["By Löwdin's projections, Cu1's d orbitals hold 9.69 electrons, and dxy + dx²−y² − (dxz + dyz)/2 − dz² is 0.00, with z along the axis of Vzz; Cu2's d orbitals hold 9.69 electrons, and dxy + dx²−y² − (dxz + dyz)/2 − dz² is 0.00, with z along the axis of Vzz. These counts move charge from anions to cations, so they compare only between sites with like neighbours, and to about 0.03 electron. A positive imbalance makes Vzz more positive, but uneven p orbitals, which aren't counted, often outweigh it.", "At Y and Sc, a coarser mesh of k-points may change the gradient by up to a quarter, or by 0.04 × 10²¹ V/m² where it is small."]}, "run_times": {"this_property": ["r²SCAN single point with electric field gradients (6 atoms, 3,610 k-points): 14 s on 16 vCPUs (AMD EPYC).", "r²SCAN single point with electric field gradients (6 atoms, 1,800 k-points): 16 s on 4 vCPUs (AMD EPYC).", "r²SCAN single point (6 atoms, 864 k-points): 13 s on 4 vCPUs (AMD EPYC).", "Together these used 5.7 vCPU-minutes."]}}